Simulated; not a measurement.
{"formula": "MgAu2Zn5", "space_group": "Immm", "property": "optical response and colour of a metal", "method": {"name": "r²SCAN", "program": "dft", "known_error": "In our tests on 21 metals, its reflectance near 633 nm missed the measured one by 4 percentage points in the median, but by 19 to 28 in copper, TiN and AuAl₂, and in an earlier test by 38 in VN."}, "notes": ["The spectrum is that of independent particles, without local fields or spin–orbit coupling. The free electrons' damping isn't calculated, but taken as 0.1 eV. The transitions between bands are smeared by 0.1 eV, and their lifetimes, which would smooth peaks and dips, are left out.", "A reflectance is a flat surface's at normal incidence, and the colour is that of its mirror reflection in daylight. They and ε are means over polarisations. The film is free-standing and has that mean ε, and the sunlight is AM1.5G. The sphere is far smaller than the wavelength, and a value for a range is a mean over photon energy. The dip is the lowest clear local minimum from 390 to 750 nm, and its place is only rough.", "r²SCAN puts the filled d bands of Au too high, so any transitions from them begin too low, in a true metal by some tenths of an eV.", "The lowest plasmon is taken as the first energy at which ε₁ rises through zero with an ε₂ under 2, or under 5 if that zero is sharp. The strongest peak of energy loss can lie far higher. Over 8 eV ε₁ often grazes zero, so the plasmon can be many eV wide, and another zero could have counted. Its energy hasn't been tested against measurement."], "caution": "The crystal's structure or ground state is in some doubt; see the notes after the results.", "values": {"unscreened_plasma_energy_of_free_electrons_eV": 7.49, "least_unscreened_plasma_energy_over_polarisations_eV": 7.21, "polarisation_of_plasmon_and_onset": "none, as they are those of the mean ε", "lowest_plasmon_eV": 10.13, "interband_onset_eV": null, "reflectance_percent": {"450 nm": 73, "550 nm": 76, "633 nm": 77, "650 nm": 77}, "permittivity_at_633_nm": {"ε1": -22, "ε2": 21}, "dip_in_reflectance": {"wavelength_nm": 490, "reflectance_percent": 72}, "interband_ε2": {"0.5 eV": 63, "0.75 eV": 47, "1 eV": 36, "1.25 eV": 39, "1.5 eV": 33, "2 eV": 20, "3 eV": 9.4, "5 eV": 2.3}, "plasmonic_quality_−ε1/ε2_at_633_nm": 1.0, "colour_CIELAB": {"L*": 90, "a*": 1, "b*": 2, "C*": 2}, "sunlight_absorbed_by_an_opaque_piece_percent": 21, "daylight_through_a_10_nm_film_percent": 20, "width_of_hyperbolic_range_eV": 0.0, "absorption_of_a_small_sphere_in_water_um2_per_um3": {"400 to 700 nm": 11, "700 to 1350 nm": 2.5}, "mean_interband_ε2_from_800_to_2500_nm": 42}, "structure": {"cell": {"a": 4.235, "b": 7.755, "c": 8.302}, "sites": [["Mg", "2a", 0, 0, 0], ["Au", "4j", 0.5, 0, 0.1951], ["Zn", "2d", 0.5, 0, 0.5], ["Zn", "8l", 0, 0.1685, 0.339]], "relaxed_in": "r²SCAN", "starting_structure": "a calculated one from the Alexandria database"}, "ground_state": {"method": "r²SCAN", "program": "dft", "energy_above_hull_meV_per_atom": 87, "magnetic_order": "none"}, "notes_on_the_results": {"notes": ["The free electrons' plasma energy is 7.49 eV (7.2 along a, 8.0 along b and 7.3 along c). With the transitions between bands, the lowest plasmon lies at 10.13 eV, where the mean ε₁ rises through zero and ε₂, with the free electrons' part, is 1.5.", "The mean ε₂ of the transitions between bands is already over 1 at 0.3 eV, the lowest energy that is looked at, so no onset is given. A clear window, in which it stays under 1 just above the plasmon, is looked for only where the plasmon lies under 5 eV.", "At 633 nm, depending on the polarisation, it reflects 75% along a, 79% along b and 76% along c, a contrast of 4 points.", "Between 0.5 and 5 eV, a small sphere of it in water absorbs with its most prominent peak at 4.84 eV, where its cross-section for each volume is 223 μm² per μm³ and ε is −3.2 + 2.0i for the polarisation that absorbs most. The sphere's plasmon needs ε₁ near −3.5 and a small ε₂.", "The remaining notes are on the crystal's structure and ground state.", "Started from a learned potential's guess instead, DFT relaxes the crystal into another form, with space group Immm and 16.16 Å³ per atom, which is 51 meV per atom lower, and which the energy above the hull doesn't count."]}, "run_times": {"this_property": ["r²SCAN single point with independent-particle optics (8 atoms, 500 k-points, 250-point k-mesh for the optics, 97 bands, k·p interpolation between the k-points): 81 s on 4 vCPUs (Intel Xeon)."]}}